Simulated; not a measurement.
{"material": "amorphous ZrSiO₄", "defect": "W in place of Zr", "method": "These results are calculated by density functional theory, in the hybrid HSE06 unless a key names another functional. The film is modelled by 6 periodic cells, with no surface, which were chosen from 8 for a low energy, a wide gap and few dangling bonds. First the learned potential PET-MAD-S 1.6 quenched them from the melt at about 70 K/ps, with springs to keep hot anions from pairing. r²SCAN then aged each by keeping whichever of over 100 local disturbances lowered it, and r²SCAN+rVV10 relaxed it to zero stress. Plain r²SCAN then relaxed its atoms once more. Each site is a random Zr atom of a cell. The film only relaxes about the defect, and isn't melted or annealed with it, so an impurity that was there during growth may be bonded otherwise. Our plane-wave PAW DFT code relaxed each charge at fixed volume and spin, first in r²SCAN (500 eV) from distorted starts and from the neighbouring charges' structures, and then in HSE06 (450 eV) from the best of those, at Γ. Spin–orbit coupling and zero-point motion are left out. Charged cells have Kumagai and Oba's correction, and vertical levels that of Gake et al., both in our own code, with the film's dielectric constants from perturbation theory in r²SCAN, at Γ in one to three of its cells.", "known_error": "In our tests, mostly on vacancies, H and main-group guests in oxides and nitrides, a site's thermodynamic level in HSE06 moved by 0.05 eV in VASP at the same structures (root mean square), by 0.2 in a cell four times as large, and by 0.2 with 60% more starts, which moved a mean of six sites by 0.1. Most hardly moved, and a few by 1 eV or more. Those starts moved HSE06's vertical levels by 0.4 eV, and formation energies in both HSE06 and r²SCAN by 0.2, apart from two sites in Si₃N₄. Where we compared them, HSE06's gaps of such cells lay from about 1.5 eV under measured ones (SiO₂ and AlN) to about 1 over (Nb₂O₅), so whether a level near an edge is in a real film's gap isn't settled.", "check_against_measurements": "In HSE06, eleven vertical levels in amorphous oxides were 0.9 eV from measured absorption, photoemission and detrapping energies (root mean square), which misses our bar of 0.6, though an absorption also has the attraction that these leave out. The error in a change was 1.2 eV, against 2.1 for predicting none. HSE06's thermodynamic levels in two silicate glasses failed against redox potentials in melts: under 80% of pairs were in order, and changes were worse than predicting none. A melt compensates each charge and these cells don't, and the errors follow the defect's charge, by about 1 eV for each unit.", "definitions": "A level is the Fermi level at which two relaxed charges are equal in energy, whatever barrier lies between them. A vertical level keeps the atoms of its first charge, and has no attraction between electron and hole. Each method's edges are its own highest filled and lowest empty levels of the same cell with nothing added. They can be tail states, and they and the film's own traps can lie on the miscoordinated atoms that a fast quench leaves. U is the level at which a charge gains an electron less that at which it loses one. It is given only at sites where every carrier is on or beside the defect, and the spin on the W changes in both steps with no bond between anions made or broken, so its mean needn't be the difference of the mean levels. A carrier counts as spread if under about half of it lies in a sphere of 15 atoms' volume. So small a cell can't hold a shallow, hydrogen-like state. A state with no unpaired electron is spin-restricted. Each method has its own state of each charge, which is the lowest that it found, except that one with a spread carrier has to be 0.7 eV lower to count, and one with a carrier trapped elsewhere 0.5 eV. Charges that weren't tried can be lower, as the film itself can trap further carriers. A bond is any contact within 0.45 Å of the covalent radii's sum that no third atom bridges at over 80°. Formation energies have the Fermi level at the method's own valence edge, and exchange atoms with bcc W and ω-Zr. They leave out what the glass itself gained, where undoing the defect shows a gain. If the W held all the change, its formal valence would be the charge plus 4. An atom's spin or share is that in its Voronoi cell.", "charges_tried": ["+2", "+1", "0", "−1"], "site": "5 of 6", "place_angstrom": [3.13, 5.95, 10.06], "bonds_of_the_Zr_that_was_there_in_r2scan": "O at 1.94, O at 2.04, O at 2.04, O at 2.08, O at 2.20, O at 2.23 Å", "the_host_cells_atoms_by_number_of_bonds_in_r2scan": {"O": {"2": 34, "3": 36, "4": 2}, "Si": {"4": 16, "5": 2}, "Zr": {"5": 5, "6": 8, "7": 3, "8": 2}}, "structure_before_relaxing_made_from_the_r2scan_host": {"lattice_angstrom": [[11.803, -0.205, 0.02], [-0.202, 11.29, 0.054], [0.018, 0.055, 11.088]], "positions_angstrom": {"O1": [4.84, 5.66, 4.87], "O2": [3.04, 10.7, 7.77], "O3": [6.92, 8.67, 2.44], "O4": [7.75, 3.06, 1.81], "O5": [8.9, 2.7, 4.24], "O6": [6.62, 10.91, 5.34], "O7": [11.42, 4.5, 10.16], "O8": [1.6, 6.0, 0.35], "O9": [10.36, 0.57, 4.8], "O10": [9.71, 6.46, 0.41], "O11": [6.8, 9.79, 11.01], "O12": [1.65, 3.48, 7.23], "O13": [2.8, 0.0, 2.19], "O14": [5.56, 0.78, 7.35], "O15": [2.53, 6.04, 6.78], "O16": [4.6, 2.65, 2.06], "O17": [0.1, 8.46, 0.09], "O18": [9.66, 9.51, 0.78], "O19": [3.45, 1.85, 8.62], "O20": [-0.08, 5.3, 6.83], "O21": [6.94, 4.26, 6.98], "O22": [9.38, 7.53, 2.69], "O23": [0.31, 4.27, 1.89], "O24": [11.56, 6.36, 2.24], "O25": [3.39, 4.48, 8.83], "O26": [10.3, 9.24, 7.21], "O27": [2.0, 6.81, 2.85], "O28": [7.68, 6.57, 7.93], "O29": [9.44, 4.84, 2.73], "O30": [5.14, 10.77, 2.9], "O31": [6.4, 9.01, 8.49], "O32": [1.45, 2.07, 1.13], "O33": [4.17, 3.37, 6.58], "O34": [1.29, 8.64, 7.42], "O35": [7.67, 7.07, 4.68], "O36": [1.55, 6.72, 8.95], "O37": [10.91, 10.2, 9.64], "O38": [3.96, 11.21, 5.28], "O39": [0.97, 7.35, 5.25], "O40": [2.26, 9.11, 3.93], "O41": [5.67, 1.91, 4.82], "O42": [4.54, 7.78, 3.48], "O43": [0.74, 11.01, 5.52], "O44": [7.66, 1.37, 10.82], "O45": [4.85, 11.05, 9.63], "O46": [0.52, 0.98, 3.12], "O47": [11.47, 2.11, 9.38], "O48": [3.8, 9.2, 0.56], "O49": [2.64, 4.49, 2.29], "O50": [7.05, 4.51, 3.92], "O51": [8.62, 11.03, 8.54], "O52": [10.36, 7.45, 4.99], "O53": [7.32, 6.33, 1.58], "O54": [0.27, 10.95, 0.82], "O55": [6.78, 4.69, 9.61], "O56": [3.39, 8.17, 6.28], "O57": [9.96, 2.01, 0.9], "O58": [9.12, 4.36, 8.5], "O59": [11.32, 9.68, 3.53], "O60": [10.05, 2.44, 6.69], "O61": [8.86, 8.61, 9.33], "O62": [8.16, 0.5, 2.21], "O63": [6.96, 7.34, 10.33], "O64": [5.2, 5.21, 2.16], "O65": [3.73, 7.69, 8.8], "O66": [4.67, 6.9, 11.0], "O67": [8.72, 9.48, 4.32], "O68": [11.48, 2.94, 4.62], "O69": [10.67, 6.86, 8.58], "O70": [4.23, 4.42, 11.19], "O71": [2.75, 2.14, 4.15], "O72": [1.81, 4.79, 4.79], "Si73": [9.73, 9.84, 8.59], "Si74": [7.65, 4.94, 8.26], "Si75": [3.2, 3.25, 7.83], "Si76": [4.25, 0.46, 8.34], "Si77": [2.5, 7.51, 7.68], "Si78": [9.95, 6.15, 1.97], "Si79": [5.6, 0.52, 5.74], "Si80": [1.34, 0.57, 1.73], "Si81": [8.29, 3.77, 3.19], "Si82": [4.1, 4.13, 1.69], "Si83": [11.12, 9.65, 0.08], "Si84": [11.67, -0.24, 4.31], "Si85": [10.16, 2.16, 5.12], "Si86": [7.5, 7.87, 8.85], "Si87": [8.97, 7.92, 4.28], "Si88": [8.39, 1.69, 1.14], "Si89": [1.3, 5.62, 1.9], "Si90": [1.41, 4.88, 6.36], "Zr91": [2.38, 10.02, 6.02], "Zr92": [6.99, 11.2, 9.65], "Zr93": [3.08, 6.81, 4.72], "Zr94": [0.36, 8.09, 3.58], "Zr95": [11.3, 7.53, 6.87], "Zr96": [6.24, 6.6, 3.38], "Zr97": [5.0, 8.76, 10.14], "Zr98": [8.11, 8.26, 0.83], "Zr99": [10.86, 3.55, 8.13], "Zr100": [7.22, 10.44, 3.47], "Zr101": [1.23, 3.14, 3.44], "Zr102": [3.76, 9.4, 2.48], "Zr103": [5.73, 3.96, 5.52], "Zr104": [11.62, 2.78, 11.2], "Zr105": [4.21, 1.22, 3.32], "Zr106": [11.59, 6.54, 10.23], "Zr107": [6.14, 5.48, 0.19], "W108": [3.13, 5.95, 10.06]}}, "gap_in_hse06_ev": 5.63, "gap_in_r2scan_ev": 4.43, "levels": [{"charges": "+2/+1", "above_valence_edge_in_hse06_ev": 2.72, "below_conduction_edge_in_hse06_ev": 2.91, "above_valence_edge_in_r2scan_ev": 2.14}, {"charges": "+1/0", "above_valence_edge_in_hse06_ev": 3.74, "below_conduction_edge_in_hse06_ev": 1.89, "above_valence_edge_in_r2scan_ev": 3.02}, {"charges": "0/−1", "above_valence_edge_in_hse06_ev": 4.41, "below_conduction_edge_in_hse06_ev": 1.22, "above_valence_edge_in_r2scan_ev": 3.43}], "vertical_levels": [{"from_charge": "+2", "to_charge": "+1", "above_valence_edge_in_hse06_ev": 3.87, "below_conduction_edge_in_hse06_ev": 1.76}, {"from_charge": "+1", "to_charge": "+2", "above_valence_edge_in_hse06_ev": 1.53, "below_conduction_edge_in_hse06_ev": 4.09}, {"from_charge": "+1", "to_charge": "0", "above_valence_edge_in_hse06_ev": 5.21, "below_conduction_edge_in_hse06_ev": 0.42}, {"from_charge": "0", "to_charge": "+1", "above_valence_edge_in_hse06_ev": 2.41, "below_conduction_edge_in_hse06_ev": 3.21}, {"from_charge": "0", "to_charge": "−1", "above_valence_edge_in_hse06_ev": 6.03, "below_conduction_edge_in_hse06_ev": -0.4, "notes_on_hse06": ["Here it lies within the conduction band."]}, {"from_charge": "−1", "to_charge": "0", "above_valence_edge_in_hse06_ev": 2.1, "below_conduction_edge_in_hse06_ev": 3.53}], "u_by_charge_in_hse06_ev": {"+1": 1.02, "0": 0.68}, "states_in_hse06": [{"charge": "+2", "unpaired_electrons": 0, "lowest_of_the_charges_tried_at_fermi_levels": "below 2.72 eV", "formation_energy_in_r2scan_ev": 0.88, "correction_included_in_hse06_ev": 0.62, "bonds_of_the_added_W": "O at 1.81, O at 1.86, O at 1.87, O at 1.90, O at 2.02, O at 2.06 Å", "other_minima": [{"uncorrected_energy_over_this_in_hse06_ev": 0.22, "unpaired_electrons": 0}], "unpaired_electrons_tried_in_either_method": [0], "starts": {"HSE06": 2, "r²SCAN": 8}, "largest_force_ev_per_angstrom": 0.024, "relaxed_positions_of_atoms_that_moved_over_0.15_angstrom": {"O8": [1.77, 6.02, 0.34], "O16": [4.53, 2.65, 1.91], "O25": [3.43, 4.66, 8.85], "O33": [4.23, 3.5, 6.66], "O36": [1.62, 6.56, 9.05], "O65": [3.69, 7.53, 8.84], "O66": [4.52, 6.83, 10.87], "O70": [3.94, 4.5, 11.14]}}, {"charge": "+1", "unpaired_electrons": 1, "carriers": "on or beside the defect", "lowest_of_the_charges_tried_at_fermi_levels": "above 2.72 eV and below 3.74 eV", "formation_energy_in_r2scan_ev": 3.02, "correction_included_in_hse06_ev": 0.16, "bonds_of_the_added_W": "O at 1.83, O at 1.94, O at 1.95, O at 1.96, O at 2.03, O at 2.13 Å", "atoms_with_most_spin": [{"atom": "W108", "spin": 0.72}], "other_minima": [{"uncorrected_energy_over_this_in_hse06_ev": 0.09, "unpaired_electrons": 1}], "unpaired_electrons_tried_in_either_method": [1], "starts": {"HSE06": 2, "r²SCAN": 9}, "largest_force_ev_per_angstrom": 0.013, "relaxed_positions_of_atoms_that_moved_over_0.15_angstrom": {"O16": [4.54, 2.61, 1.92], "O25": [3.12, 4.47, 8.97], "O33": [4.26, 3.54, 6.77], "O65": [3.77, 7.47, 8.81], "O66": [4.52, 6.91, 10.98]}}, {"charge": "0", "unpaired_electrons": 2, "carriers": "on or beside the defect", "lowest_of_the_charges_tried_at_fermi_levels": "above 3.74 eV and below 4.41 eV", "formation_energy_in_r2scan_ev": 6.04, "bonds_of_the_added_W": "O at 1.86, O at 1.88, O at 1.95, O at 2.02, O at 2.13 Å", "atoms_with_most_spin": [{"atom": "W108", "spin": 1.48}], "other_minima": [{"uncorrected_energy_over_this_in_hse06_ev": 0.29, "unpaired_electrons": 2}, {"uncorrected_energy_over_this_in_hse06_ev": 0.52, "unpaired_electrons": 0}], "unpaired_electrons_tried_in_either_method": [0, 2], "starts": {"HSE06": 3, "r²SCAN": 14}, "largest_force_ev_per_angstrom": 0.032, "relaxed_positions_of_atoms_that_moved_over_0.15_angstrom": {"O16": [4.66, 2.73, 2.19], "O36": [1.72, 6.76, 9.09], "O48": [3.92, 9.02, 0.65], "O64": [5.12, 5.33, 2.09], "O65": [3.71, 8.17, 8.68], "O66": [4.55, 6.71, 10.64], "W108": [3.02, 5.7, 10.22]}}, {"charge": "−1", "unpaired_electrons": 1, "carriers": "on or beside the defect", "lowest_of_the_charges_tried_at_fermi_levels": "above 4.41 eV", "formation_energy_in_r2scan_ev": 9.47, "correction_included_in_hse06_ev": 0.12, "bonds_of_the_added_W": "O at 1.74, O at 1.96, O at 2.03, O at 2.08, O at 2.23, Si at 2.56 Å", "atoms_with_most_spin": [{"atom": "W108", "spin": 0.8}], "other_minima": [{"uncorrected_energy_over_this_in_hse06_ev": 0.37, "unpaired_electrons": 3}], "unpaired_electrons_tried_in_either_method": [1, 3], "starts": {"HSE06": 2, "r²SCAN": 15}, "largest_force_ev_per_angstrom": 0.042, "relaxed_positions_of_atoms_that_moved_over_0.15_angstrom": {"O2": [2.91, 10.97, 7.72], "O7": [11.22, 4.57, 10.22], "O12": [1.91, 3.54, 7.3], "O16": [4.69, 2.72, 2.2], "O19": [3.68, 2.01, 8.75], "O20": [0.07, 5.25, 6.86], "O21": [7.11, 4.37, 6.78], "O25": [1.86, 3.85, 10.29], "O32": [1.4, 2.07, 1.31], "O33": [4.44, 3.68, 6.88], "O36": [1.93, 6.55, 9.01], "O48": [3.94, 8.92, 0.65], "O50": [7.0, 4.49, 3.76], "O53": [7.22, 6.36, 1.42], "O58": [9.15, 4.52, 8.41], "O63": [6.78, 7.39, 10.26], "O64": [5.09, 5.35, 1.95], "O65": [3.67, 8.3, 8.61], "O66": [4.41, 6.53, 10.34], "O69": [10.93, 6.85, 8.62], "O70": [4.36, 4.15, 11.11], "Si75": [3.4, 3.5, 8.11], "Si90": [1.56, 4.85, 6.39], "Zr97": [4.88, 8.69, 10.03], "Zr104": [11.73, 2.84, 11.11], "Zr107": [6.02, 5.5, -0.02], "W108": [2.94, 5.19, 9.98]}}]}